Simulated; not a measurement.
{"formula": "Li2MgRhO4", "space_group": "P2/m", "property": "band gap", "method": {"name": "HSE06, without phonons or spin–orbit coupling", "program": "dft", "known_error": "In our one test on a magnet of a 4d or 5d metal HSE06's gap was about 2 eV wider than the measured one, and in 44 magnetic insulators of 3d metals it missed by 0.7 eV on average."}, "notes": ["The least direct gap is taken within one spin.", "HSE06's band edges were sought on its k-mesh, at points where the ground state's bands lie at or near their edges, and where its own levels pointed to a narrower gap. So a place that symmetry doesn't fix is usually taken from those bands, and is only rough.", "An atomic sphere holds only a third to three quarters of a 4d or 5d ion's spin.", "Coordinates of k are in the reciprocal axes of the conventional cell.", "The remaining notes are on the crystal's structure and ground state.", "Without a U, r²SCAN can turn an insulating oxide or halide with moments into a metal.", "r²SCAN can give a metal moments that are too large, or that the real one lacks, and can choose the wrong order."], "caution": "Some of these results are doubtful; see the notes after them.", "structure": {"cell": {"a": 5.074, "b": 2.99, "c": 5.068, "beta": 108.9}, "sites": [["Li", "1a", 0, 0, 0], ["Li", "1e", 0.5, 0.5, 0], ["Mg", "1f", 0, 0.5, 0.5], ["Rh", "1g", 0.5, 0, 0.5], ["O", "2m", 0.2494, 0, 0.7317], ["O", "2n", 0.2674, 0.5, 0.2687]], "relaxed_in": "r²SCAN", "starting_structure": "a calculated one from the Alexandria database"}, "values": {"band_gap_eV": 1.29, "gap_type": "indirect", "valence_top_at": "near k = (0.4, 0, −0.2)", "conduction_bottom_at": "near k = (0.12, 0.37, 0.26)", "least_direct_gap_eV": 1.38, "least_direct_gap_at": "near k = (0.16, 0.34, 0.22)", "sizes_of_the_largest_moments_within_atomic_spheres_μB": {"Rh": 0.57, "O": 0.12}}, "ground_state": {"method": "r²SCAN", "program": "dft", "energy_above_hull_meV_per_atom": 20, "band_gap_eV": 0.0, "magnetic_order": "ferromagnetic", "kind_of_order_is_decided_in_this_method": false}, "notes_on_the_results": {"notes": ["Both edges belong to the minority spin.", "HSE06's state is the lower of two that were found with the d or f orbitals filled differently, by 5 meV per atom.", "HSE06 can hold up moments and open a false gap in a compound of a 4d or 5d metal that is really a metal, as many ruthenates and molybdates are.", "The structure was relaxed as a metal's, since r²SCAN leaves it no gap.", "The remaining notes are on the crystal's structure and ground state.", "The magnetic order is undecided, since the lowest states are too close to rank with confidence.", "The ground state leaves out spin–orbit coupling, which is strong on Rh, and can change or remove the moments, and with them the order and any gap."]}, "run_times": {"this_property": ["HSE06 single point with band energies, 4 runs (8 atoms, 250 k-points, spin-polarised): from 43 s to 2.3 min (both of those: bands at 18 k-points) on 16 vCPUs (Intel Xeon), summing to 5.6 min.", "PBEsol+U single point, 4 runs (8 atoms, 45 k-points, spin-polarised): 6 to 29 s each on 4 vCPUs (Intel Xeon), summing to 63 s.", "PBEsol+U search for the lowest filling of the orbitals (8 atoms, 45 k-points, spin-polarised, light settings): 64 s on 4 vCPUs (Intel Xeon).", "PBEsol+U single point, 2 runs (8 atoms, 45 k-points, spin-polarised): 8 to 9 s each on 4 vCPUs (Intel Xeon).", "Together these used 99 vCPU-minutes."]}}